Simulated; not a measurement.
{"formula": "MgCd3O4", "space_group": "P-43m", "property": "relaxed structure and formation energy", "method": {"name": "r²SCAN", "program": "dft", "known_error": "On oxides and halides in our tests, it missed measured formation enthalpies by 0.07 eV per atom and volumes by 1% on average. Its competing phases and elements may have used any of our builds. Put on one zero, their energies agreed within 0.13 meV per atom in nine of ten, but about one magnetic run in fifty ended in another state."}, "notes": ["A learned potential took the relaxation's first steps, and DFT finished it. No distortion of lower symmetry was looked for, except any that an order of spins or orbitals brings, so the crystal may be unstable against one.", "The hull is built from a list of measured and predicted phases of these elements, in the same method. Most of those were relaxed by a learned potential and then loosely by DFT, which in a few left the potential's cell as it was.", "The formation energy is relative to hcp Mg, hcp Cd and O₂ molecules.", "The gap of an oxide of Zn, Cd, In or tetravalent Sn in r²SCAN is often half the real one."], "values": {"formation_energy_eV_per_atom": -1.576, "energy_above_hull_meV_per_atom": 110, "cohesive_energy_eV_per_atom": 3.61, "band_gap_eV": 0.86, "gap_is_direct": false, "least_direct_gap_eV": 0.88, "density_g_per_cm3": 5.87, "volume_Å3_per_atom": 15.05, "magnetic_order": "none", "dimensions_of_bonding": 3, "is_polar": false, "nearest_neighbours_Å": {"Mg–O": 1.98, "Cd–O": 2.2}, "neighbours": {"Mg": "4 O at 1.98 Å [MgO₄ tetrahedron]", "Cd": "4 O at 2.20 Å [CdO₄ tetrahedron, angles 106 to 117°]", "O": "1 Mg at 1.98 Å and 3 Cd at 2.20 Å"}, "shortest_distances_of_other_pairs_Å": {"Mg–Cd": 3.49, "Cd–Cd": 3.49}, "lowest_mixture_of_other_formulas": [{"formula": "CdO", "space_group": "Fm-3m", "share_of_atoms": 0.75, "formation_energy_eV_per_atom": -1.257, "structure_is_from": "the Materials Project"}, {"formula": "MgO", "space_group": "Fm-3m", "share_of_atoms": 0.25, "formation_energy_eV_per_atom": -2.973, "structure_is_from": "the Materials Project"}], "energy_above_that_mixture_meV_per_atom": 110}, "structure": {"cell": {"a": 4.938}, "sites": [["Mg", "1a", 0, 0, 0], ["Cd", "3c", 0, 0.5, 0.5], ["O", "4e", 0.2315, 0.2315, 0.2315]], "relaxed_in": "r²SCAN", "before_relaxation": {"source": "a calculated one from the Alexandria database", "space_group": "P-43m", "cell": {"a": 5.013}, "sites": [["Mg", "1a", 0, 0, 0], ["Cd", "3c", 0, 0.5, 0.5], ["O", "4e", 0.2312, 0.2312, 0.2312]]}}, "notes_on_the_results": {"notes": ["Through its 4 O, Mg shares corners with 12 Cd. Through its 4 O, Cd shares corners with 4 Mg and 8 Cd (Cd–O–Cd 105°).", "Another structure of this formula, one built by analogy with a form of CaCd₃O₄, in space group Cmmm, lies 49 meV per atom below the crystal. That structure has a formation energy of −1.625 eV per atom and 12.2 Å³ per atom, and is listed with 8 atoms in its primitive cell. On its own mesh of k-points, that structure's gap is 0.5 eV in r²SCAN (a full calculation, which looks between those k-points, may find it up to 1 eV narrower, or closed).", "The relaxed crystal is itself among the listed phases, one from Alexandria.", "No moments survive from a start with parallel spins.", "The band gap is indirect, from M to Γ. The least direct gap lies at Γ."]}, "run_times": {"relaxation_and_ground_state": ["The learned potential PET-MAD, first guess at the structure, which DFT may not use (8 atoms): 13 s on 4 vCPUs (Intel Xeon).", "r²SCAN single point, 3 runs (8 atoms): from 6 s (5×5×5 k-mesh, spin-polarised) to 11 s (500 k-points) on 4 vCPUs, summing to 28 s.", "r²SCAN relaxation (8 atoms, 256 k-points, 5 steps): 10 s on 4 vCPUs (Intel Xeon 6975P-C).", "r²SCAN single point with band energies, 2 runs (8 atoms, 256 k-points): 5 s (bands at 20 k-points) and 11 s (bands at 72 k-points) on 4 vCPUs.", "Together these used 4.5 vCPU-minutes."]}}